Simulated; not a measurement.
{"formula": "MoCo2Ru", "space_group": "P4/mmm", "property": "orbital make-up of the electronic states", "method": {"name": "r²SCAN, with Löwdin's projections of the states", "program": "our DFT code", "known_error": "In our tests on 61 crystals, our DFT code and VASP agreed within 0.05 eV on a centre and 1 point on a share nine times in ten, but another choice of orbitals often changes a share by 10 to 60% of itself, and typically moves a centre by 0.1 eV, or by 0.3 for an early metal's d and 0.7 for a metal's p."}, "notes": ["Our DFT code projects the states on free atoms' orbitals, made orthogonal by Löwdin's method, and our own script averages over energy, so counts and shares are approximate.", "A shell's centre is the mean energy of the middle 80% of its filled states, over all its element's atoms, and its marks are the means around their 10% and 90% points. Its count includes its share of the bonds, so a formally empty shell has one too.", "Energies are from the Fermi level, and states are counted down to −12 eV, or −17 for Mo 4d. A shell may have gaps between its marks, so its centre is a mean and needn't be a level. Weight in a distant band can pull a mark far out, and the centre too.", "Densities of states are of both spins, and are converged to about 5%, except beside narrow peaks and in dips. Those at the Fermi level are averaged over about 0.1 eV, so beside a steep edge they take in its tail.", "The rest of the states lies in shells that aren't named, such as most elements' outer s, or in no orbital, as between the atoms. Most metals' empty p shells aren't projected on, so their neighbours' counts and shares take in part of that weight.", "The remaining notes are on the crystal's structure and ground state.", "r²SCAN puts the magnetic metals Cr, Fe and Co too low in energy beside many of their compounds, so one that has been made can seem unstable, most of all where that element is among its competing phases.", "r²SCAN can give a metal moments that are too large, or that the real one lacks, and can choose the wrong order."], "structure": {"cell": {"a": 3.691, "c": 3.674}, "sites": [["Mo", "1a", 0, 0, 0], ["Co", "2e", 0, 0.5, 0.5], ["Ru", "1c", 0.5, 0.5, 0]], "relaxed_in": "r²SCAN", "starting_structure": "a calculated one from the Alexandria database"}, "values": {"filled_shells": {"Mo 4d": {"electrons_per_atom": 5.3, "centre_eV": -3.51, "lower_mark_eV": -5.7, "upper_mark_eV": -1.1}, "Co 3d": {"electrons_per_atom": 7.7, "centre_eV": -2.65, "lower_mark_eV": -4.7, "upper_mark_eV": -0.9}, "Ru 4d": {"electrons_per_atom": 7.3, "centre_eV": -3.39, "lower_mark_eV": -5.5, "upper_mark_eV": -1.0}}, "states_at_the_fermi_level_per_eV_per_atom": 0.6, "mean_states_per_eV_per_atom_in_ranges_from_the_fermi_level": {"−1.5 to 0 eV": 0.92, "−0.3 to 0 eV": 0.58, "0 to 0.3 eV": 0.72, "0 to 1.5 eV": 1.28}, "shares_at_the_fermi_level_percent": {"Co 3d": 53, "Ru 4d": 23, "Mo 4d": 17, "the rest": 7}, "states_at_the_fermi_level_per_eV_per_atom_of_its_element": {"Mo 4d": 0.4, "Co 3d": 0.63, "Ru 4d": 0.55}}, "ground_state": {"method": "r²SCAN", "program": "our DFT code", "energy_above_hull_meV_per_atom": 136, "magnetic_order": "antiferromagnetic"}, "notes_on_the_results": {"notes": ["Within 1.5 eV of the Fermi level the density of states, per eV and atom and averaged over about 0.1 eV, is highest (1.71) at +0.55 eV. Within 1.5 eV of the Fermi level it is lowest (0.58) at −0.10 eV."]}, "run_times": {"this_property": ["Our DFT code, r²SCAN single point with density of states (4 atoms, 10×10×10 k-mesh, 18×18×18 k-mesh for the density of states, spin-polarised): 38 s on 16 vCPUs (Intel Xeon)."]}}